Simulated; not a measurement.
{"formula": "MnPtSnO6", "space_group": "P4_2nm", "property": "electric field gradients and quadrupole couplings", "method": {"name": "r²SCAN+U (U = 1.7 eV on Mn)", "program": "dft", "known_error": "In our tests on 74 crystals, none a known magnet or with a U, 83 quadrupole couplings lay typically 10% from the measured ones, but small ones can be far off, and in four salts with nearly degenerate d orbitals Fe's Mössbauer splittings were mostly 1.6 to 3 times too large."}, "notes": ["The gradients are for atoms at rest. Vzz is the tensor's principal value of largest size. A coupling is the size of eQVzz/h, for the isotope's tabulated quadrupole moment Q (Stone, IAEA, INDC(NDS)-0833, 2021). A site's number counts its element's sites in the structure's order.", "Spin–orbit coupling is left out, which can move the gradients at and beside Pt and Sn. In our tests it moved some heavy elements' by next to nothing, and Bi's in Bi₂Se₃ by over half.", "The gradients are those of the magnetic state, whose order, uneven filling of the orbitals or slight distortion can give a site a gradient or an asymmetry that the structure's symmetry forbids. Where it makes a site's atoms differ, the largest is given. An NQR line leaves out the hyperfine field of that order, which would split it.", "The remaining notes are on the crystal's structure and ground state.", "In our tests on oxides, the gap in r²SCAN with a U missed measured ones by 0.5 eV on average, and was about as often too wide as too narrow.", "r²SCAN+U can choose the wrong magnetic order, or give one to a crystal that really has none."], "caution": "Some of these results are doubtful; see the notes after them.", "structure": {"cell": {"a": 4.567, "c": 9.283}, "sites": [["Mn", "2a", 0, 0, 0], ["Pt", "2a", 0, 0, 0.3345], ["Sn", "2a", 0, 0, 0.6676], ["O", "4c", 0.1839, 0.1839, 0.1597], ["O", "4c", 0.1915, 0.1915, 0.8413], ["O", "4c", 0.202, 0.202, 0.4993]], "relaxed_in": "r²SCAN+U (U = 1.7 eV on Mn)", "starting_structure": "a calculated one from the Alexandria database"}, "values": {"sites": {"Mn": {"Vzz_1e21_V_per_m2": 1.61, "asymmetry": 0.24, "Vzz_axis": "at right angles to c", "isotope": "55Mn", "quadrupole_coupling_size_MHz": 12.8, "highest_NQR_line_MHz": 3.8}, "Pt": {"Vzz_1e21_V_per_m2": null}, "Sn": {"Vzz_1e21_V_per_m2": -6.19, "asymmetry": 0.88}, "O1": {"Vzz_1e21_V_per_m2": -13.7, "asymmetry": 0.36, "isotope": "17O", "quadrupole_coupling_size_MHz": 8.49, "highest_NQR_line_MHz": 2.49}, "O2": {"Vzz_1e21_V_per_m2": -14.2, "asymmetry": 0.52, "isotope": "17O", "quadrupole_coupling_size_MHz": 8.77, "highest_NQR_line_MHz": 2.51}, "O3": {"Vzz_1e21_V_per_m2": -15.2, "asymmetry": 0.47, "isotope": "17O", "quadrupole_coupling_size_MHz": 9.41, "highest_NQR_line_MHz": 2.72}}}, "ground_state": {"method": "r²SCAN+U", "program": "dft", "energy_above_hull_meV_per_atom": 44, "magnetic_order": "antiferromagnetic"}, "notes_on_the_results": {"notes": ["In 10²¹ V/m², Vzz comes out as −8.18 (asymmetry 0.49) at Pt. That isn't given as a value, since it's what is left of large parts that cancel, on which our codes have disagreed.", "By Löwdin's projections, Mn's d orbitals hold 4.92 electrons, and dxy + dx²−y² − (dxz + dyz)/2 − dz² is 0.00, with z along the axis of Vzz. These counts move charge from anions to cations, so they compare only between sites with like neighbours, and to about 0.03 electron. A positive imbalance makes Vzz more positive, but uneven p orbitals, which aren't counted, often outweigh it.", "Where the asymmetry is near 1, Vzz's sign and axis say little."]}, "run_times": {"this_property": ["r²SCAN+U single point with electric field gradients (36 atoms, 96 k-points, spin-polarised): 70 s on 16 vCPUs (AMD EPYC).", "r²SCAN+U single point (36 atoms, 96 k-points, spin-polarised): 1.8 min on 16 vCPUs (AMD EPYC).", "Together these used 47 vCPU-minutes."]}}